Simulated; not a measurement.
{"formula": "Rb3TcH8", "space_group": "I-42m", "property": "refractive index and optical absorption", "method": {"name": "r²SCAN by independent particles, moved to HSE06's gap, without excitons, local fields, phonons or spin–orbit coupling", "program": "dft", "known_error": "In our tests on 54 crystals with direct gaps over 1.2 eV, it missed the refractive index measured below the gap by 3% on average, while Abbe numbers were about a quarter too high, and absorption near the edge was often only half the measured."}, "notes": ["The onsets share the error of HSE06's gap. In our tests on 150 semiconductors to which it gave 1 to 4 eV, HSE06 missed the measured gap by 0.3 eV on average, and was up to about 1 eV too narrow in ionic ones.", "Coordinates of k are in the reciprocal axes of the conventional cell.", "The remaining notes are on the crystal's structure and ground state.", "The gap in r²SCAN is typically 20 to 30% too narrow, by our tests."], "structure": {"cell": {"a": 6.54, "c": 8.301}, "sites": [["Rb", "2a", 0, 0, 0], ["Rb", "4d", 0, 0.5, 0.25], ["Tc", "2b", 0, 0, 0.5], ["H", "8i", 0.1033, 0.1033, 0.3334], ["H", "8i", 0.1819, 0.1819, 0.5501]], "relaxed_in": "r²SCAN", "starting_structure": "a calculated one from the Alexandria database"}, "values": {"refractive_index_at_long_wavelengths": 1.78, "electronic_permittivity": 3.18, "refractive_index_at_589_nm": 1.82, "refractive_index_at_589_nm_by_polarisation": {"across c": 1.83, "along c": 1.8}, "birefringence_at_long_wavelengths": 0.02, "birefringence_at_589_nm": 0.027, "abbe_number": 28, "onset_of_direct_absorption_at_1_per_μm_eV": 3.94, "onset_above_band_gap_eV": 0.45, "onset_of_direct_absorption_at_10_per_μm_eV": 4.6, "direct_absorption_at_589_nm_per_μm": 0, "efficiency_of_an_ideal_solar_cell_0.5_μm_thick_by_direct_absorption_percent": 0.3}, "ground_state": {"method": "r²SCAN", "program": "dft", "energy_above_hull_meV_per_atom": 0, "magnetic_order": "none"}, "notes_on_the_results": {"notes": ["Every transition is moved up by 0.93 eV, which makes the least direct gap 3.59 eV, as in HSE06. The band gap in HSE06 is 3.49 eV, and without phonons nothing is absorbed between the two.", "The transition across r²SCAN's least direct gap, at the zone-boundary point k = (0.5, 0.5, 0), is forbidden or nearly so: its Kane energy 2|p|²/m is under 0.01 eV. The first transition at that point whose mean Kane energy is 1 eV or more lies 2.32 eV higher.", "Direct absorption that is under 1 per μm, but can still matter in a thick piece, begins at the least direct gap of 3.59 eV.", "The polarisations' onsets lie close together: their spread, from where one reaches 1 per μm to where all do, is 0.01 eV.", "Up to 11 eV, the mean ε₂, smoothed by 0.1 eV, has peaks of 0.93 at 4.7 eV, 4.5 at 6.5 eV, 5.0 at 7.1 eV and 5.1 at 7.6 eV."]}, "run_times": {"this_property": ["HSE06 single point with band energies (12 atoms, 75 k-points, bands at 7 k-points): 16 s on 16 vCPUs (AMD EPYC).", "r²SCAN single point with independent-particle optics (12 atoms, 5×5×5 k-mesh, 68 bands, k·p interpolation between the k-points): 16 s on 4 vCPUs (AMD EPYC).", "r²SCAN single point with independent-particle optics (12 atoms, 5×5×5 k-mesh, 1 k-point for the optics, 25 empty bands): 6 s on 4 vCPUs (AMD EPYC).", "Together these used 5.7 vCPU-minutes."]}}